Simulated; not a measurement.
{"series": "Metals through monolayer 1H-WS₂ with one W vacancy", "what_changes": "the metal", "about": "These values are gathered from the members' own records, and the series may have further members that aren't given here. A pair of members is compared in the methods that have both. The methods disagree on it if two put it in opposite orders, each by more than any stated margin, and it's otherwise too close to tell if one is within that margin. Signs are counted likewise. A percentage is null where the mean size is within the margin. Agreement between methods doesn't show that they're right.", "quantities": [{"quantity": "the barrier for one neutral atom to pass through, from where it lands on the upper face (0 where it falls into the opening; a low one can hide a deep trap, as it leaves out the energy to get away), in eV", "methods_and_checks": ["Plane-wave PAW DFT in our DFT code, on a neutral, free-standing sheet. r²SCAN+rVV10 (in TaS₂ and NbS₂, rev-vdW-DF2) relaxed the minima and paths, which the learned potential PET-MAD-S 1.6 proposed, and the other functionals are single points at its structures. The barriers are unchecked, as we found no measured one for a metal's passage through a known opening. Against related measurements, mostly on supported sheets or bulk crystals, r²SCAN+rVV10 missed two of our marks. Taking a top under the free atom's energy plus 0.3 eV as passable, it gave 4 of 5 reported outcomes (3 of them inferred with DFT's help), but not the only one that was blocked, Au at bilayer silica. For K on graphene it gave a binding 46% (0.46 eV) stronger, and a height just over 7% lower, than those on graphite, against marks of 25% and 7%. It met our marks on 6 bond lengths in graphene's holes (1.2% off on average; 4 are EXAFS fits of N-doped carbon powders) and on adatoms' sites and magnetism (5 of 6 right, but not Co's site). The search can miss a lower path or minimum. A second one, with other random starts and twice the effort, moved 5 of 58 random cases' barriers by over 0.1 eV: one down by 0.4 eV (53%), and four up by 8 to 14%. Another learned potential led DFT to a barrier over 0.1 eV lower in 2 of 27 (by 4 to 5%), and to such a deeper minimum in 1 of 28 (by 7% of its binding). Cells about twice as large moved 10 barriers by 0.05 eV on average (1.5% of their mean, but 45% of the smallest), and their binding energies by up to 7%, though the cases that depend most on the k-mesh weren't among them. In 4 cases VASP, on the same structures, differed by up to 0.02 eV in the barrier (at most 8%) and up to 0.13 eV in the binding energy (29% of that one)."], "members": [{"member": "Li", "note": "A trap lies on the path, out of which the atom has to climb about 0.8 eV in r²SCAN+rVV10, more than the barrier from above. A negative barrier means that those single points put the top's structure under the landing's, so that they show no barrier at that structure. In r²SCAN+rVV10 the opening holds the atom 2.9 eV more tightly than the perfect sheet does, so getting away costs more than passing.", "r²SCAN+rVV10": 0.04, "HSE06+rVV10": -0.03, "rev-vdW-DF2": 0.04, "RPBE": 0.03}, {"member": "Na", "note": "In r²SCAN+rVV10 the opening holds the atom 2.0 eV more tightly than the perfect sheet does, so getting away costs more than passing.", "r²SCAN+rVV10": 1.17, "HSE06+rVV10": 0.97, "rev-vdW-DF2": 1.17, "RPBE": 1.24}, {"member": "Al", "note": "From above the atom relaxes as far as it does from below, so no barrier was found on the way in. What holds it back is the depth of its minimum. In r²SCAN+rVV10 the opening holds the atom 6.5 eV more tightly than the perfect sheet does, so getting away costs more than passing.", "r²SCAN+rVV10": 0.0}, {"member": "K", "r²SCAN+rVV10": 3.07, "HSE06+rVV10": 2.76, "rev-vdW-DF2": 2.94, "RPBE": 3.25}, {"member": "Ca", "note": "A trap lies on the path, out of which the atom has to climb about 2.0 eV in r²SCAN+rVV10, more than the barrier from above. In r²SCAN+rVV10 the opening holds the atom 5.2 eV more tightly than the perfect sheet does, so getting away costs more than passing.", "r²SCAN+rVV10": 0.64, "HSE06+rVV10": 0.43, "rev-vdW-DF2": 0.58, "RPBE": 0.63}, {"member": "Sc", "note": "From above the atom relaxes as far as it does from below, so no barrier was found on the way in. What holds it back is the depth of its minimum. In r²SCAN+rVV10 the opening holds the atom 9.1 eV more tightly than the perfect sheet does, so getting away costs more than passing.", "r²SCAN+rVV10": 0.0}, {"member": "Ti", "note": "From above the atom relaxes as far as it does from below, so no barrier was found on the way in. What holds it back is the depth of its minimum. In r²SCAN+rVV10 the opening holds the atom 10.3 eV more tightly than the perfect sheet does, so getting away costs more than passing.", "r²SCAN+rVV10": 0.0}, {"member": "V", "note": "A trap lies on the path, out of which the atom has to climb about 6.0 eV in r²SCAN+rVV10, more than the barrier from above. A negative barrier means that those single points put the top's structure under the landing's, so that they show no barrier at that structure. In r²SCAN+rVV10 the opening holds the atom 9.9 eV more tightly than the perfect sheet does, so getting away costs more than passing.", "r²SCAN+rVV10": 0.01, "HSE06+rVV10": 0.0, "rev-vdW-DF2": -0.05, "RPBE": -0.02}, {"member": "Cr", "note": "From above the atom relaxes as far as it does from below, so no barrier was found on the way in. What holds it back is the depth of its minimum. In r²SCAN+rVV10 the opening holds the atom 8.7 eV more tightly than the perfect sheet does, so getting away costs more than passing.", "r²SCAN+rVV10": 0.0}, {"member": "Mn", "note": "From above the atom relaxes as far as it does from below, so no barrier was found on the way in. What holds it back is the depth of its minimum. In r²SCAN+rVV10 the opening holds the atom 7.6 eV more tightly than the perfect sheet does, so getting away costs more than passing.", "r²SCAN+rVV10": 0.0}, {"member": "Fe", "note": "From above the atom relaxes as far as it does from below, so no barrier was found on the way in. What holds it back is the depth of its minimum. In r²SCAN+rVV10 the opening holds the atom 6.8 eV more tightly than the perfect sheet does, so getting away costs more than passing.", "r²SCAN+rVV10": 0.0}, {"member": "Co", "note": "From above the atom relaxes as far as it does from below, so no barrier was found on the way in. What holds it back is the depth of its minimum. In r²SCAN+rVV10 the opening holds the atom 5.7 eV more tightly than the perfect sheet does, so getting away costs more than passing.", "r²SCAN+rVV10": 0.0}, {"member": "Ni", "note": "In r²SCAN+rVV10 the opening holds the atom 4.2 eV more tightly than the perfect sheet does, so getting away costs more than passing.", "r²SCAN+rVV10": 0.09, "HSE06+rVV10": 0.06, "rev-vdW-DF2": 0.09, "RPBE": 0.09}, {"member": "Cu", "note": "In r²SCAN+rVV10 the opening holds the atom 3.8 eV more tightly than the perfect sheet does, so getting away costs more than passing.", "r²SCAN+rVV10": 0.09, "HSE06+rVV10": 0.06, "rev-vdW-DF2": 0.07, "RPBE": 0.07}, {"member": "Zn", "note": "From above the atom relaxes as far as it does from below, so no barrier was found on the way in. What holds it back is the depth of its minimum. In r²SCAN+rVV10 the opening holds the atom 3.3 eV more tightly than the perfect sheet does, so getting away costs more than passing.", "r²SCAN+rVV10": 0.0}, {"member": "Ga", "note": "From above the atom relaxes as far as it does from below, so no barrier was found on the way in. What holds it back is the depth of its minimum. In r²SCAN+rVV10 the opening holds the atom 4.3 eV more tightly than the perfect sheet does, so getting away costs more than passing.", "r²SCAN+rVV10": 0.0}, {"member": "Sr", "note": "In r²SCAN+rVV10 the opening holds the atom 3.8 eV more tightly than the perfect sheet does, so getting away costs more than passing.", "r²SCAN+rVV10": 1.36, "HSE06+rVV10": 1.1, "rev-vdW-DF2": 1.26, "RPBE": 1.38}, {"member": "Y", "note": "A trap lies on the path, out of which the atom has to climb about 3.8 eV in r²SCAN+rVV10, more than the barrier from above. In r²SCAN+rVV10 the opening holds the atom 8.5 eV more tightly than the perfect sheet does, so getting away costs more than passing.", "r²SCAN+rVV10": 0.16, "HSE06+rVV10": 0.0, "rev-vdW-DF2": 0.19, "RPBE": 0.21}, {"member": "Zr", "note": "From above the atom relaxes as far as it does from below, so no barrier was found on the way in. What holds it back is the depth of its minimum. In r²SCAN+rVV10 the opening holds the atom 11.2 eV more tightly than the perfect sheet does, so getting away costs more than passing.", "r²SCAN+rVV10": 0.0}, {"member": "Nb", "note": "From above the atom relaxes as far as it does from below, so no barrier was found on the way in. What holds it back is the depth of its minimum. In r²SCAN+rVV10 the opening holds the atom 12.2 eV more tightly than the perfect sheet does, so getting away costs more than passing.", "r²SCAN+rVV10": 0.0}, {"member": "Mo", "note": "From above the atom relaxes as far as it does from below, so no barrier was found on the way in. What holds it back is the depth of its minimum. In r²SCAN+rVV10 the opening holds the atom 12.3 eV more tightly than the perfect sheet does, so getting away costs more than passing.", "r²SCAN+rVV10": 0.0}, {"member": "Ru", "note": "A trap lies on the path, out of which the atom has to climb about 5.1 eV in r²SCAN+rVV10, more than the barrier from above. In r²SCAN+rVV10 the opening holds the atom 7.9 eV more tightly than the perfect sheet does, so getting away costs more than passing.", "r²SCAN+rVV10": 0.14, "HSE06+rVV10": 0.23, "rev-vdW-DF2": 0.13, "RPBE": 0.17}, {"member": "Rh", "note": "From above the atom can stop at a height of 2.3 Å, but a way that never rises more than 0.1 eV above that leads on to a minimum that is 3.73 eV lower, in r²SCAN+rVV10 on the coarser k-mesh. So that minimum is taken as the landing. In r²SCAN+rVV10 the opening holds the atom 6.2 eV more tightly than the perfect sheet does, so getting away costs more than passing.", "r²SCAN+rVV10": 0.18, "HSE06+rVV10": 0.19, "rev-vdW-DF2": 0.17, "RPBE": 0.18}, {"member": "Ag", "note": "In r²SCAN+rVV10 the opening holds the atom 2.7 eV more tightly than the perfect sheet does, so getting away costs more than passing.", "r²SCAN+rVV10": 0.02, "HSE06+rVV10": 0.01, "rev-vdW-DF2": 0.02, "RPBE": 0.02}, {"member": "Cd", "note": "From above the atom relaxes as far as it does from below, so no barrier was found on the way in. What holds it back is the depth of its minimum. In r²SCAN+rVV10 the opening holds the atom 2.3 eV more tightly than the perfect sheet does, so getting away costs more than passing.", "r²SCAN+rVV10": 0.0}, {"member": "Sn", "note": "A trap lies on the path, out of which the atom has to climb about 2.1 eV in r²SCAN+rVV10, more than the barrier from above. In r²SCAN+rVV10 the opening holds the atom 4.0 eV more tightly than the perfect sheet does, so getting away costs more than passing.", "r²SCAN+rVV10": 1.09, "HSE06+rVV10": 0.9, "rev-vdW-DF2": 1.04, "RPBE": 1.18}, {"member": "Sb", "note": "A trap lies on the path, out of which the atom has to climb about 2.6 eV in r²SCAN+rVV10, more than the barrier from above. In r²SCAN+rVV10 the cell's moment is 3 μB at the upper landing and 1 at the top, so the barrier assumes that the spin changes freely on the way. In r²SCAN+rVV10 the opening holds the atom 3.5 eV more tightly than the perfect sheet does, so getting away costs more than passing.", "r²SCAN+rVV10": 1.5, "HSE06+rVV10": 1.4, "rev-vdW-DF2": 1.28, "RPBE": 1.48}, {"member": "Cs", "r²SCAN+rVV10": 6.23, "HSE06+rVV10": 5.57, "rev-vdW-DF2": 5.9, "RPBE": 6.58}, {"member": "Hf", "note": "From above the atom relaxes as far as it does from below, so no barrier was found on the way in. What holds it back is the depth of its minimum. In r²SCAN+rVV10 the opening holds the atom 12.0 eV more tightly than the perfect sheet does, so getting away costs more than passing.", "r²SCAN+rVV10": 0.0}, {"member": "Ta", "note": "From above the atom relaxes as far as it does from below, so no barrier was found on the way in. What holds it back is the depth of its minimum. In r²SCAN+rVV10 the opening holds the atom 13.4 eV more tightly than the perfect sheet does, so getting away costs more than passing.", "r²SCAN+rVV10": 0.0}, {"member": "W", "note": "From above the atom relaxes as far as it does from below, so no barrier was found on the way in. What holds it back is the depth of its minimum. In r²SCAN+rVV10 the opening holds the atom 13.8 eV more tightly than the perfect sheet does, so getting away costs more than passing.", "r²SCAN+rVV10": 0.0}, {"member": "Re", "note": "From above the atom relaxes as far as it does from below, so no barrier was found on the way in. What holds it back is the depth of its minimum. In r²SCAN+rVV10 the opening holds the atom 11.7 eV more tightly than the perfect sheet does, so getting away costs more than passing.", "r²SCAN+rVV10": 0.0}, {"member": "Ir", "note": "In r²SCAN+rVV10 the opening holds the atom 7.4 eV more tightly than the perfect sheet does, so getting away costs more than passing.", "r²SCAN+rVV10": 0.17, "HSE06+rVV10": 0.19, "rev-vdW-DF2": 0.09, "RPBE": 0.13}, {"member": "Au", "note": "In r²SCAN+rVV10 the opening holds the atom 2.7 eV more tightly than the perfect sheet does, so getting away costs more than passing. The finer k-mesh moved r²SCAN+rVV10's barrier from 0.20 to 0.15 eV, so it probably depends on the cell's size too.", "r²SCAN+rVV10": 0.15, "HSE06+rVV10": 0.17, "rev-vdW-DF2": 0.21, "RPBE": 0.29}, {"member": "Pb", "note": "In r²SCAN+rVV10 the opening holds the atom 2.7 eV more tightly than the perfect sheet does, so getting away costs more than passing.", "r²SCAN+rVV10": 1.69, "HSE06+rVV10": 1.43, "rev-vdW-DF2": 1.57, "RPBE": 1.83}, {"member": "Bi", "note": "A trap lies on the path, out of which the atom has to climb about 2.2 eV in r²SCAN+rVV10, more than the barrier from above. In r²SCAN+rVV10 the opening holds the atom 2.6 eV more tightly than the perfect sheet does, so getting away costs more than passing.", "r²SCAN+rVV10": 1.56, "HSE06+rVV10": 1.42, "rev-vdW-DF2": 1.41, "RPBE": 1.59}], "agreement": {"margin": 0.1, "all methods": {"on_each_member's_sign": {"agree": 12, "disagree": 0, "too_close_to_tell": 7}, "on_each_pair's_order": {"agree": 129, "disagree": 0, "too_close_to_tell": 42}}, "HSE06+rVV10 against r²SCAN+rVV10": {"on_each_member's_sign": {"agree": 13, "disagree": 0, "too_close_to_tell": 6}, "on_each_pair's_order": {"agree": 133, "disagree": 0, "too_close_to_tell": 38}, "mean_difference": -0.132, "mean_absolute_difference_as_percent_of_the_mean_size": 14.4, "mean_absolute_difference_in_changes_between_members_as_percent_of_their_mean_size": 13.2}, "rev-vdW-DF2 against r²SCAN+rVV10": {"on_each_member's_sign": {"agree": 13, "disagree": 0, "too_close_to_tell": 6}, "on_each_pair's_order": {"agree": 134, "disagree": 0, "too_close_to_tell": 37}, "mean_difference": -0.0658, "mean_absolute_difference_as_percent_of_the_mean_size": 7.4, "mean_absolute_difference_in_changes_between_members_as_percent_of_their_mean_size": 7.4}, "RPBE against r²SCAN+rVV10": {"on_each_member's_sign": {"agree": 14, "disagree": 0, "too_close_to_tell": 5}, "on_each_pair's_order": {"agree": 136, "disagree": 0, "too_close_to_tell": 35}, "mean_difference": 0.0511, "mean_absolute_difference_as_percent_of_the_mean_size": 6.4, "mean_absolute_difference_in_changes_between_members_as_percent_of_their_mean_size": 7.1}}}, {"quantity": "the atom's binding energy in the deepest minimum that was found at the opening with the sheet's atoms in their places, from the free atom (positive where it binds), in eV", "methods_and_checks": ["Plane-wave PAW DFT in our DFT code, on a neutral, free-standing sheet. r²SCAN+rVV10 (in TaS₂ and NbS₂, rev-vdW-DF2) relaxed the minima and paths, which the learned potential PET-MAD-S 1.6 proposed, and the other functionals are single points at its structures. The barriers are unchecked, as we found no measured one for a metal's passage through a known opening. Against related measurements, mostly on supported sheets or bulk crystals, r²SCAN+rVV10 missed two of our marks. Taking a top under the free atom's energy plus 0.3 eV as passable, it gave 4 of 5 reported outcomes (3 of them inferred with DFT's help), but not the only one that was blocked, Au at bilayer silica. For K on graphene it gave a binding 46% (0.46 eV) stronger, and a height just over 7% lower, than those on graphite, against marks of 25% and 7%. It met our marks on 6 bond lengths in graphene's holes (1.2% off on average; 4 are EXAFS fits of N-doped carbon powders) and on adatoms' sites and magnetism (5 of 6 right, but not Co's site). The search can miss a lower path or minimum. A second one, with other random starts and twice the effort, moved 5 of 58 random cases' barriers by over 0.1 eV: one down by 0.4 eV (53%), and four up by 8 to 14%. Another learned potential led DFT to a barrier over 0.1 eV lower in 2 of 27 (by 4 to 5%), and to such a deeper minimum in 1 of 28 (by 7% of its binding). Cells about twice as large moved 10 barriers by 0.05 eV on average (1.5% of their mean, but 45% of the smallest), and their binding energies by up to 7%, though the cases that depend most on the k-mesh weren't among them. In 4 cases VASP, on the same structures, differed by up to 0.02 eV in the barrier (at most 8%) and up to 0.13 eV in the binding energy (29% of that one)."], "members": [{"member": "Li", "r²SCAN+rVV10": 4.37, "HSE06+rVV10": 4.59, "rev-vdW-DF2": 4.11, "RPBE": 3.86}, {"member": "Na", "r²SCAN+rVV10": 3.06, "HSE06+rVV10": 3.11, "rev-vdW-DF2": 2.69, "RPBE": 2.4}, {"member": "Al", "r²SCAN+rVV10": 7.55, "HSE06+rVV10": 8.09, "rev-vdW-DF2": 6.77, "RPBE": 6.37}, {"member": "K", "r²SCAN+rVV10": 3.4, "HSE06+rVV10": 3.46, "rev-vdW-DF2": 3.04, "RPBE": 2.66}, {"member": "Ca", "r²SCAN+rVV10": 6.42, "HSE06+rVV10": 6.59, "rev-vdW-DF2": 5.73, "RPBE": 4.9}, {"member": "Sc", "r²SCAN+rVV10": 10.99, "HSE06+rVV10": 11.3, "rev-vdW-DF2": 10.44, "RPBE": 9.56}, {"member": "Ti", "r²SCAN+rVV10": 12.21, "HSE06+rVV10": 12.48, "rev-vdW-DF2": 12.23, "RPBE": 11.35}, {"member": "V", "r²SCAN+rVV10": 11.83, "HSE06+rVV10": 11.63, "rev-vdW-DF2": 12.08, "RPBE": 11.13}, {"member": "Cr", "r²SCAN+rVV10": 9.72, "HSE06+rVV10": 9.27, "rev-vdW-DF2": 10.37, "RPBE": 9.39}, {"member": "Mn", "r²SCAN+rVV10": 8.21, "HSE06+rVV10": 7.44, "rev-vdW-DF2": 8.78, "RPBE": 7.85}, {"member": "Fe", "r²SCAN+rVV10": 8.41, "HSE06+rVV10": 8.01, "rev-vdW-DF2": 8.29, "RPBE": 7.44}, {"member": "Co", "r²SCAN+rVV10": 7.84, "HSE06+rVV10": 7.22, "rev-vdW-DF2": 7.79, "RPBE": 6.9}, {"member": "Ni", "r²SCAN+rVV10": 7.25, "HSE06+rVV10": 6.65, "rev-vdW-DF2": 7.04, "RPBE": 6.11}, {"member": "Cu", "r²SCAN+rVV10": 5.25, "HSE06+rVV10": 4.92, "rev-vdW-DF2": 4.52, "RPBE": 3.83}, {"member": "Zn", "r²SCAN+rVV10": 3.44, "HSE06+rVV10": 3.77, "rev-vdW-DF2": 2.51, "RPBE": 1.97}, {"member": "Ga", "r²SCAN+rVV10": 5.23, "HSE06+rVV10": 5.81, "rev-vdW-DF2": 4.42, "RPBE": 3.83}, {"member": "Sr", "r²SCAN+rVV10": 5.02, "HSE06+rVV10": 5.05, "rev-vdW-DF2": 4.32, "RPBE": 3.72}, {"member": "Y", "r²SCAN+rVV10": 10.44, "HSE06+rVV10": 11.15, "rev-vdW-DF2": 9.87, "RPBE": 8.86}, {"member": "Zr", "r²SCAN+rVV10": 13.46, "HSE06+rVV10": 14.46, "rev-vdW-DF2": 13.33, "RPBE": 12.22}, {"member": "Nb", "r²SCAN+rVV10": 14.23, "HSE06+rVV10": 15.0, "rev-vdW-DF2": 14.37, "RPBE": 13.15}, {"member": "Mo", "r²SCAN+rVV10": 13.1, "HSE06+rVV10": 13.76, "rev-vdW-DF2": 13.55, "RPBE": 12.24}, {"member": "Ru", "r²SCAN+rVV10": 10.43, "HSE06+rVV10": 10.58, "rev-vdW-DF2": 10.62, "RPBE": 9.29}, {"member": "Rh", "r²SCAN+rVV10": 8.84, "HSE06+rVV10": 8.92, "rev-vdW-DF2": 8.9, "RPBE": 7.63}, {"member": "Ag", "r²SCAN+rVV10": 3.42, "HSE06+rVV10": 3.54, "rev-vdW-DF2": 2.88, "RPBE": 1.89}, {"member": "Cd", "r²SCAN+rVV10": 2.49, "HSE06+rVV10": 2.88, "rev-vdW-DF2": 1.61, "RPBE": 0.81}, {"member": "Sn", "r²SCAN+rVV10": 5.0, "HSE06+rVV10": 5.79, "rev-vdW-DF2": 4.43, "RPBE": 3.56}, {"member": "Sb", "r²SCAN+rVV10": 3.68, "HSE06+rVV10": 4.58, "rev-vdW-DF2": 3.64, "RPBE": 2.58}, {"member": "Cs", "r²SCAN+rVV10": 3.59, "HSE06+rVV10": 3.67, "rev-vdW-DF2": 3.22, "RPBE": 2.78}, {"member": "Hf", "r²SCAN+rVV10": 14.15, "HSE06+rVV10": 14.81, "rev-vdW-DF2": 13.38, "RPBE": 12.39}, {"member": "Ta", "r²SCAN+rVV10": 15.72, "HSE06+rVV10": 16.43, "rev-vdW-DF2": 15.23, "RPBE": 14.19}, {"member": "W", "r²SCAN+rVV10": 15.22, "HSE06+rVV10": 16.03, "rev-vdW-DF2": 15.32, "RPBE": 14.03}, {"member": "Re", "r²SCAN+rVV10": 12.82, "HSE06+rVV10": 13.22, "rev-vdW-DF2": 12.65, "RPBE": 11.42}, {"member": "Ir", "r²SCAN+rVV10": 10.2, "HSE06+rVV10": 10.65, "rev-vdW-DF2": 10.09, "RPBE": 8.8}, {"member": "Au", "note": "The finer k-mesh moved r²SCAN+rVV10's barrier from 0.20 to 0.15 eV, so it probably depends on the cell's size too.", "r²SCAN+rVV10": 3.7, "HSE06+rVV10": 3.92, "rev-vdW-DF2": 3.21, "RPBE": 2.08}, {"member": "Pb", "r²SCAN+rVV10": 3.63, "HSE06+rVV10": 4.02, "rev-vdW-DF2": 3.43, "RPBE": 2.67}, {"member": "Bi", "r²SCAN+rVV10": 2.9, "HSE06+rVV10": 3.88, "rev-vdW-DF2": 3.02, "RPBE": 1.83}], "agreement": {"margin": 0.1, "all methods": {"on_each_member's_sign": {"agree": 36, "disagree": 0}, "on_each_pair's_order": {"agree": 576, "disagree": 31, "too_close_to_tell": 23}}, "HSE06+rVV10 against r²SCAN+rVV10": {"on_each_member's_sign": {"agree": 36, "disagree": 0}, "on_each_pair's_order": {"agree": 602, "disagree": 9, "too_close_to_tell": 19}, "mean_difference": 0.263, "mean_absolute_difference_as_percent_of_the_mean_size": 5.6, "mean_absolute_difference_in_changes_between_members_as_percent_of_their_mean_size": 11.2}, "rev-vdW-DF2 against r²SCAN+rVV10": {"on_each_member's_sign": {"agree": 36, "disagree": 0}, "on_each_pair's_order": {"agree": 598, "disagree": 12, "too_close_to_tell": 20}, "mean_difference": -0.259, "mean_absolute_difference_as_percent_of_the_mean_size": 5.0, "mean_absolute_difference_in_changes_between_members_as_percent_of_their_mean_size": 10.0}, "RPBE against r²SCAN+rVV10": {"on_each_member's_sign": {"agree": 36, "disagree": 0}, "on_each_pair's_order": {"agree": 598, "disagree": 11, "too_close_to_tell": 21}, "mean_difference": -1.15, "mean_absolute_difference_as_percent_of_the_mean_size": 14.5, "mean_absolute_difference_in_changes_between_members_as_percent_of_their_mean_size": 8.9}}}]}